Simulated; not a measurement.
{"formula": "MgCuAu3", "space_group": "C2/c", "property": "relaxed structure and formation energy", "method": {"name": "r²SCAN", "program": "dft", "known_error": "On alloys and other crystals with few anions or none in our tests, it missed measured formation enthalpies by 0.05 eV per atom and volumes by 1.5% on average. Its competing phases and elements may have used any of our builds. Put on one zero, their energies agreed within 0.13 meV per atom in nine of ten, but about one magnetic run in fifty ended in another state."}, "notes": ["A learned potential took the relaxation's first steps, and DFT finished it. No distortion of lower symmetry was looked for, except any that an order of spins or orbitals brings, so the crystal may be unstable against one.", "The values with spin–orbit coupling rest on a further run, with no atom moved. All the others leave it out.", "The hull is built from a list of measured and predicted phases of these elements, in the same method. Most of those were relaxed by a learned potential and then loosely by DFT, which in a few left the potential's cell as it was.", "In our tests the cohesive energies of 22 transition metals missed by 0.4 eV per atom on average, and a compound carries its elements' errors in proportion.", "The states at the Fermi level are averaged over about 0.1 eV.", "A label such as Au1 counts that element's sites, in the structure's order.", "The formation energy is relative to hcp Mg, fcc Cu and fcc Au.", "Our list of phases has no other structure of this formula, so none was compared."], "values": {"formation_energy_eV_per_atom": -0.285, "energy_above_hull_meV_per_atom": 41, "cohesive_energy_eV_per_atom": 3.46, "band_gap_eV": 0.0, "states_at_fermi_level_per_eV_per_atom": 0.27, "unenhanced_sommerfeld_coefficient_mJ_per_K2_per_mol_of_atoms": 0.64, "density_g_per_cm3": 13.92, "volume_Å3_per_atom": 16.19, "magnetic_order": "none", "formation_energy_with_spin_orbit_eV_per_atom": -0.293, "band_gap_with_spin_orbit_eV": 0.0, "states_at_fermi_level_with_spin_orbit_per_eV_per_atom": 0.28, "dimensions_of_bonding": 3, "is_polar": false, "nearest_neighbours_Å": {"Cu–Au": 2.71, "Mg–Au": 2.75}, "neighbours": {"Mg": "9 Au at 2.75 to 3.11 Å and 3 Cu (2 at 2.95 and 1 at 2.97 Å) [cuboctahedron]", "Cu": "9 Au at 2.71 to 3.00 Å and 3 Mg (2 at 2.95 and 1 at 2.97 Å) [cuboctahedron]", "Au1": "3 Cu (2 at 2.73 and 1 at 3.00 Å), 2 Mg at 2.77 Å and 7 Au at 2.87 to 2.95 Å [cuboctahedron]", "Au2": "4 Mg (2 at 2.77 and 2 at 2.78 Å), 4 Cu (2 at 2.81 and 2 at 2.82 Å) and 4 Au (1 at 2.86, 1 at 2.87 and 2 at 2.95 Å) [cuboctahedron]", "Au3": "2 Cu at 2.71 Å, 3 Mg (2 at 2.75 and 1 at 3.11 Å) and 7 Au at 2.86 to 2.95 Å [cuboctahedron]"}, "lowest_mixture_of_other_formulas": [{"formula": "MgAu3", "space_group": "Cmcm", "share_of_atoms": 0.8, "formation_energy_eV_per_atom": -0.408, "structure_is_from": "the Materials Project"}, {"formula": "Cu", "share_of_atoms": 0.2}], "energy_above_that_mixture_meV_per_atom": 41}, "structure": {"cell": {"a": 4.737, "b": 14.815, "c": 4.733, "beta": 102.84}, "sites": [["Mg", "4e", 0, 0.1522, 0.25], ["Cu", "4e", 0, 0.3529, 0.25], ["Au", "4e", 0, 0.5555, 0.25], ["Au", "4e", 0, 0.7492, 0.25], ["Au", "4e", 0, 0.9425, 0.25]], "relaxed_in": "r²SCAN", "before_relaxation": {"source": "a calculated one from the Alexandria database", "space_group": "C2/c", "cell": {"a": 4.799, "b": 15.025, "c": 4.787, "beta": 103.45}, "sites": [["Mg", "4e", 0, 0.1524, 0.25], ["Cu", "4e", 0, 0.3521, 0.25], ["Au", "4e", 0, 0.5555, 0.25], ["Au", "4e", 0, 0.749, 0.25], ["Au", "4e", 0, 0.9427, 0.25]]}}, "notes_on_the_results": {"notes": ["No lower state came from starting with parallel spins."]}, "run_times": {"relaxation_and_ground_state": ["The learned potential PET-MAD, first guess at the structure, which DFT may not use (10 atoms): 15 s on 4 vCPUs (AMD EPYC).", "r²SCAN single point, 2 runs (10 atoms): 13 s (240 k-points, light settings) and 16 s (60 k-points, spin-polarised) on 4 vCPUs (AMD EPYC).", "r²SCAN single point, 3 runs (10 atoms): from 8 s (240 k-points, spin-polarised, light settings) to 12 s (675 k-points) on 16 vCPUs (AMD EPYC), summing to 31 s.", "r²SCAN relaxation, 2 runs (10 atoms): 20 s (240 k-points, 9 steps) and 37 s (675 k-points, 6 steps) on 16 vCPUs (AMD EPYC).", "r²SCAN single point with band energies (10 atoms, 336 k-points, bands at 440 k-points): 23 s on 16 vCPUs (AMD EPYC).", "r²SCAN single point with density of states (10 atoms, 135 k-points, 1,080-point k-mesh for the density of states): 12 s on 16 vCPUs (AMD EPYC).", "r²SCAN+SOC single point with density of states (10 atoms, 135 k-points, 1,080-point k-mesh for the density of states): 41 s on 16 vCPUs (AMD EPYC).", "Together these used 47 vCPU-minutes."]}}